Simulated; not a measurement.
{"formula": "BaYCl5", "space_group": "C2/c", "property": "Bader charges", "method": {"name": "r²SCAN+rVV10, with Bader's analysis of the density", "program": "our DFT code", "known_error": "In our tests on over 100 crystals, our DFT code's and VASP's mean charges of an element differed by 0.01 e in the median, and by about 0.3 e at most, in perchlorates, where our DFT code's match a calculation with all the electrons."}, "notes": ["A Bader charge is not an oxidation state: in a salt it's usually smaller, and in an alloy it also counts how the atoms share the space.", "Our own script averages the atoms' charges, and gives any maximum of the density on a bond between two like atoms of a non-metal or metalloid to those atoms.", "The remaining notes are on the crystal's structure and ground state.", "The gap of a halide in r²SCAN+rVV10 is typically 25 to 35% too narrow, by our tests."], "caution": "The crystal's structure or ground state is in some doubt; see the notes after the results.", "values": {"mean_charges_e": {"Ba": 1.65, "Y": 2.18, "Cl": -0.77}, "mean_basin_volumes_Å3": {"Ba": 28.4, "Y": 13.9, "Cl": 33.1}}, "structure": {"cell": {"a": 11.099, "b": 7.59, "c": 10.611, "beta": 111.57}, "sites": [["Ba", "4e", 0, 0.4842, 0.25], ["Y", "4a", 0, 0, 0], ["Cl", "4e", 0, 0.0609, 0.25], ["Cl", "8f", 0.1045, 0.3144, 1.022], ["Cl", "8f", 0.2169, 0.1559, 0.6313]], "relaxed_in": "r²SCAN+rVV10", "starting_structure": "a calculated one from the Materials Project"}, "ground_state": {"method": "r²SCAN+rVV10", "program": "our DFT code", "energy_above_hull_meV_per_atom": 97, "magnetic_order": "none"}, "notes_on_the_results": {"notes": ["The remaining notes are on the crystal's structure and ground state.", "The crystal's relaxation moved far from the starting structure.", "The crystal lies 97 meV per atom above another structure of this formula, one from the Materials Project in space group C2/c too but with its atoms arranged differently."]}, "run_times": {"this_property": ["Our DFT code, r²SCAN+rVV10 single point with Bader charges (14 atoms, 96 k-points): 11 s on 16 vCPUs (Intel Xeon)."]}}